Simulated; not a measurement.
{"formula": "Rb4KReO6", "space_group": "C2/m", "property": "Bader charges", "method": {"name": "r²SCAN, with Bader's analysis of the density", "program": "our DFT code", "known_error": "In our tests on over 100 crystals, our DFT code's and VASP's mean charges of an element differed by 0.01 e in the median, and by about 0.3 e at most, in perchlorates, where our DFT code's match a calculation with all the electrons."}, "notes": ["A Bader charge is not an oxidation state: in a salt it's usually smaller, and in an alloy it also counts how the atoms share the space.", "Our own script averages the atoms' charges, and gives any maximum of the density on a bond between two like atoms of a non-metal or metalloid to those atoms.", "The values leave out spin–orbit coupling.", "The remaining notes are on the crystal's structure and ground state.", "The gap in r²SCAN is typically 20 to 30% too narrow, by our tests."], "values": {"mean_charges_e": {"Rb": 0.84, "K": 0.84, "Re": 3.07, "O": -1.21}, "mean_basin_volumes_Å3": {"Rb": 24.7, "K": 20.5, "Re": 8.9, "O": 15.5}}, "structure": {"cell": {"a": 6.609, "b": 11.369, "c": 6.394, "beta": 112.99}, "sites": [["Rb", "4g", 0, 0.3304, 0], ["Rb", "4h", 0, 0.1664, 0.5], ["K", "2a", 0, 0, 0], ["Re", "2d", 0, 0.5, 0.5], ["O", "4i", 0.3308, 0, 0.6796], ["O", "8j", 0.186, 0.3821, 0.691]], "relaxed_in": "r²SCAN", "starting_structure": "a calculated one from the Open Quantum Materials Database"}, "ground_state": {"method": "r²SCAN", "program": "our DFT code", "energy_above_hull_meV_per_atom": 3, "magnetic_order": "none"}, "run_times": {"this_property": ["Our DFT code, r²SCAN single point with Bader charges (12 atoms, 192 k-points): 37 s on 4 vCPUs (Intel Xeon)."]}}